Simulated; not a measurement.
{"material": "amorphous Si₁₉Sn₁₄Te₆₇", "family": "selector and phase-change alloys", "design": {"base": "Te", "second": "Si", "second_percent": 19, "third": "Sn", "third_percent": 14, "fourth": null, "fourth_percent": 0}, "nominal_atomic_percent": {"Si": 19.0, "Sn": 14.0, "Te": 67.0}, "method": "A learned potential (a NEP) cooled 6 melts of about 100 atoms (starting temperature 1200 K) at 0.7 K/ps, under 0.3 GPa, and another, PET-MAD, annealed them. r²SCAN+rVV10 then relaxed each glass's atoms and volume at 0 K. The melts were cooled under a load, which was chosen to bring six trial glasses near their measured densities. So fast a quench leaves more disorder than a real glass has, and the composition may really crystallise or unmix. The cells were relaxed in r²SCAN+rVV10 at one k-point, without spin, first by VASP and then more tightly by our DFT code, which moved a cell's atoms by up to 1.31 Å. The density, the neighbours, the spectrum and HSE06's levels are our DFT code's, of the cells as it left them. The moduli, the formation energy and any dielectric constant are VASP's, of the cells as VASP had left them. A cell counts as relaxed if no force is over 0.15 eV/Å. A learned potential proposes how the ions follow a strain or a field, and directions in which it slides are pinned. That can leave one cell's modulus a fifth too high. The moduli are Voigt's averages, an upper bound. Neighbours are counted within 0.4 Å of the sum of their covalent radii but not across four-membered rings, and their means are over the atoms. The mean bond length averages each kind of bond's median. The formation energy is from the elements' crystals and molecules, whose runs had their own cutoff and k-meshes, with no correction. The electrons' responses are plain r²SCAN's. The spectrum is our DFT code's, of independent electrons on a 2×2×2 mesh, with the empty bands raised by HSE06's shift. Tauc's line is fitted where α is 100,000 to 400,000 per cm. The index is at 1550 nm, from that spectrum alone. The index leaves out the defects' absorption, below the Tauc gap or under 0.25 eV in r²SCAN. From that cut up to the foot of the range of Tauc's fit, or to 0.2 eV above the cut if that is higher, ε₂ is capped by a curve of Tauc's form, (1 − cut/E)², which is scaled to meet the spectrum there, so that ε₂ falls to zero with no step. That shape is a choice. The index's standard error holds the cut and the cap still. A nearly gapless cell's index can be a fifth from the others'. The gap between a cell's HSE06 levels is left out where its gap at Γ in r²SCAN+rVV10 is under 0.25 eV, as such a cell may have a lower state with spin.", "check_against_measurements": {"summary": "Against measurements on chalcogenide films and glasses, this method's mean error, and its root-mean-square error in a change, were: density 3% low and 4% (32 cases, and 1 with no value); Young's modulus 14% low and 20% (32 cases); index 7% high and 11% (18 cases); dielectric constant κ 4% high and 24% (8 cases, and 2 with no value); Tauc gap 22% low and 29% (27 cases). Over amorphous materials of all sorts, they were 1% high and 2% for 50 bond lengths, and 1% high and 13% for 53 coordination numbers. Between like materials the Tauc gap did no better than predicting no change. There were too few cases to judge dielectric constant κ. No formation energy or thermal conductivity was compared. The check didn't have the cap on the spectrum, or our DFT code's relaxation, spectra and levels, so the errors with those are untested.", "properties": {"density": {"bar": "met", "least_change_taken_as_resolved": "10%"}, "Young's modulus": {"bar": "missed, with an error in a change of 20%, against a bar of 13% and 44% for predicting no change", "least_change_taken_as_resolved": "22%"}, "refractive index": {"bar": "missed, with an error in a change of 11%, against a bar of 3.5% and 22% for predicting no change", "least_change_taken_as_resolved": "13%"}, "mean bond length": {"bar": "missed, with an error in a change of 2.7% among films, against a bar of 2% and 22% for predicting no change", "least_change_taken_as_resolved": "4%"}, "mean coordination number": {"bar": "missed, with an error in a change of 13% (15% among films), against a bar of 10% and 69% for predicting no change", "least_change_taken_as_resolved": "17%"}}, "failed": {"Tauc gap, between like materials": "an error in a change of 29%, against a bar of 9% and 24% for predicting no change"}}, "density_g_per_cm3": {"mean": 5.04, "standard_error": 0.039, "cells": 6}, "youngs_modulus_gpa": null, "refractive_index": {"mean": 3.595, "standard_error": 0.051, "cells": 6}, "tauc_gap_ev": {"mean": 0.821, "standard_error": 0.036, "cells": 6}, "mean_coordination": {"mean": 2.727, "standard_error": 0.017, "cells": 6}, "mean_bond_length_angstrom": {"mean": 2.719, "standard_error": 0.005, "cells": 6}, "formation_energy_ev_per_atom": {"mean": -0.026, "standard_error": 0.002, "cells": 6}, "reuss_lower_bound_on_youngs_modulus_gpa": null, "neighbours": {"Si": {"Si": {"number": 0.404, "median_distance_angstrom": 2.355}, "Te": {"number": 3.596, "median_distance_angstrom": 2.529}}, "Sn": {"Te": {"number": 3.25, "median_distance_angstrom": 2.981}}, "Te": {"Si": {"number": 1.02, "median_distance_angstrom": 2.529}, "Sn": {"number": 0.679, "median_distance_angstrom": 2.981}, "Te": {"number": 0.557, "median_distance_angstrom": 2.849}}}, "spectrum": {"note": "Near and below the gap it includes the defect states that so fast a quench leaves. There one cell's transition can dominate, and so coarse a mesh can exaggerate it. Points that those lowest transitions dominate are left out.", "photon_energy_ev": [0.8, 1.3, 1.8, 2.3, 2.8, 3.3, 3.8], "epsilon_2": [3.94, 4.015, 7.741, 10.439, 11.563, 12.082, 11.839]}, "each_cells_hse06_gap_between_levels_at_gamma_ev": null, "hse06_shift_of_the_spectrum_ev": 0.294, "each_cells_refractive_index": [3.513, 3.535, 3.588, 3.46, 3.663, 3.801], "notes_on_the_results": {"why_null": "Values of each_cells_hse06_gap_between_levels_at_gamma_ev, youngs_modulus_gpa and reuss_lower_bound_on_youngs_modulus_gpa that aren't known to be sound are left out.", "remarks": ["Cell 2 gave no response to a field. As VASP had left it, its gap in r²SCAN is under 0.25 eV, which is too narrow for a finite field.", "Cell 3 gave no response to a field. As VASP had left it, its gap in r²SCAN is under 0.25 eV, which is too narrow for a finite field.", "Cell 4 gave no response to a field. As VASP had left it, its gap in r²SCAN is under 0.25 eV, which is too narrow for a finite field.", "HSE06's highest filled and lowest empty levels at Γ may be a defect's.", "HSE06's shift is how much further apart it puts the six levels on each side of the gap, on average, than r²SCAN does.", "Tauc's line is fitted to the cells' mean r²SCAN spectrum of independent electrons, raised by HSE06's shift, where α is 100,000 to 400,000 cm⁻¹.", "The cells that have a spectrum have a mean density of 5.040 g/cm³.", "The index depends on the place and the shape of its cut. With a linear ramp from 0.2 eV below the cut to 0.2 eV above it, in place of the cap, it would be 3.769."]}, "run_times": ["melt and quench on a learned NEP in LAMMPS, and an anneal on PET-MAD-S 1.6, 6 runs (100 atoms): 699 to 841 s each on 4 vCPUs (AMD EPYC, Intel Xeon).", "r²SCAN+rVV10 relaxation in our DFT code, 6 runs (100 atoms): 59 to 232 s each on 8 vCPUs (AMD EPYC).", "r²SCAN optical spectrum and HSE06 levels in our DFT code, 6 runs (100 atoms): 102 to 318 s each on 16 vCPUs (AMD EPYC, Intel Xeon)."]}